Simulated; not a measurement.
{"material": "amorphous Al₀.₇Ta₀.₃O₁.₈ on Si", "family": "amorphous insulators on silicon, germanium and other cubic channels", "design": {"channel": "Si", "host": "Al", "guest": "Ta", "share": 0.3, "nitrogen": 0}, "what": "one periodic stack of amorphous Al₀.₇Ta₀.₃O₁.₈ and Si(001), with two interfaces", "formula": "Al31Ta13O95Si88", "method": "A stack is periodic, with two abrupt interfaces on Si(001), and has no native oxide, interlayer, hydrogen or fixed charge. The insulator has just enough extra anions to take the electrons of the faces' cut bonds. The insulator was melted and quenched between the faces by the learned potential PET-MAD, with every mass set to 25 u, under restraints that keep the channel whole, its back bonds free of anions, the anions apart and the film unpolarised. Then r²SCAN relaxed it for up to about eight steps at one k-point, with the channel's inner planes held, and lined up the two sides by the potentials at their atoms. The insulator's edges are medians over 6 cells of the glass alone, which PET-MAD quenched and r²SCAN relaxed. They are from PBE0 with 1/ε∞ of exact exchange, in one snapshot of PET-MAD's zero-point and 300 K vibrations. The channel's edges are HSE06's at r²SCAN's lattice, with the valence edge raised as spin–orbit coupling raises r²SCAN's. The code is our DFT code, but for the channel's lattice and spin–orbit shift and the glass's ε∞, which are VASP's.", "check_against_measurements": {"summary": "This method failed its check, against internal photoemission from one group on 12 channels and photoemission from seven groups on silicon. Between channels, a change in the insulator's conduction edge over the channel's valence edge was 0.68 eV off (root mean square), where 0.5 was allowed and predicting no change gives 0.70. A change of insulator was 0.69 eV off for electrons, against 0.64, and 0.87 for holes, against 0.92. Without silica, both were about twice as far off as predicting no change. Against internal photoemission, the conduction edges of insulators other than silica lay 0.5 eV too low on silicon, on average, and 0.5 eV too high on germanium. Barriers for holes were 0.7 eV too high on average, and Al₂O₃'s and HfO₂'s on silicon 0.9 to 2.3 eV too high. Nine of the alloy channels weren't compared, SiGe among them. The channel's gap, which the barrier for electrons subtracts, is unchecked, as are the density, the permittivity and the bonds.", "properties": {}}, "caveats": ["The potential feels no long-range field, and it sets where the ions near the interface end up, and so the interface's dipole. Melting eight pairs again in r²SCAN moved their mean barriers by up to 0.7 eV, and the standard errors leave that out.", "A stack has a gap if r²SCAN gives it over 0.3 eV at its one k-point. The others are averaged in, and the mean is unsound if they are the majority.", "By our own rule, a cell is partly crystallised if its cations' strongest Bragg peak is over half a perfect crystal's. Glassy ones have 0.15 to 0.4 of it, and some lie between.", "The hybrid's gaps of these glasses can miss those of real films by about 2 eV either way. Silica's is 9.9 eV against a measured 8.9 (Afanas'ev and Stesmans, 2000)."], "why_null": "On silicon, melts by this potential put the conduction edges of Al₂O₃, AlN and ZrO₂ 0.9 to 1.7 eV below those from internal photoemission, so such melts' barriers are left null where the cations are mostly Al or mostly Zr.", "against_photoemission": "This very pair wasn't compared. In the check's Al₂O₃ on Si, the insulator's conduction edge over the channel's valence edge is 1.37 eV below the median of 4 series of measurements (whose values span 0.6 eV), and the barrier for holes is 1.87 eV above the median of 6 series of measurements (whose values span 1.0 eV). This design may miss by another amount.", "this_stack": {"electron_barrier_ev": null, "hole_barrier_ev": null, "r2scan_gap_at_one_k_point_ev": 1.053}, "mean_of_all_stacks": {"electron_barrier_ev": null, "hole_barrier_ev": null, "percent_with_a_gap": 90.0}, "partly_crystallised": false, "strongest_bragg_peak_of_the_cations": 0.283, "mean_atom_of_the_channel_faces": {"bonds_to_insulator_anions": 2.0, "bonds_to_insulator_cations": 0.0, "bonds_along_the_face": 0.0, "share_with_under_four_bonds": 0.0}, "largest_force_left_ev_angstrom": 0.162, "quench_ps": 13.8, "structure_from_learned_potential": {"lattice_angstrom": [[10.88, 0.0, 0.0], [0.0, 10.88, 0.0], [0.0, 0.0, 32.119]], "sites_fractional": [["Si", 0.9703, 0.9666, 0.4292], ["Si", 0.249, 0.2846, 0.4275], ["Si", 0.0053, 0.5429, 0.4266], ["Si", 0.2221, 0.7346, 0.4105], ["Si", 0.5008, 0.0194, 0.4168], ["Si", 0.7132, 0.2243, 0.4267], ["Si", 0.467, 0.4841, 0.4258], ["Si", 0.7392, 0.781, 0.4227], ["Si", 0.1083, 0.3856, 0.3843], ["Si", 0.3536, 0.1356, 0.3829], ["Si", 0.108, 0.882, 0.378], ["Si", 0.3745, 0.6218, 0.3781], ["Si", 0.6162, 0.3763, 0.3849], ["Si", 0.8723, 0.1255, 0.3873], ["Si", 0.6155, 0.8847, 0.3753], ["Si", 0.8542, 0.6308, 0.3838], ["Si", 0.9959, 0.2487, 0.3419], ["Si", 0.2451, 0.0016, 0.339], ["Si", 0.9889, 0.7454, 0.3386], ["Si", 0.2437, 0.4958, 0.3386], ["Si", 0.4943, 0.2498, 0.3403], ["Si", 0.7548, 0.0053, 0.3386], ["Si", 0.4983, 0.7481, 0.337], ["Si", 0.7441, 0.4961, 0.3408], ["Si", 0.125, 0.125, 0.2964], ["Si", 0.375, 0.375, 0.2964], ["Si", 0.125, 0.625, 0.2964], ["Si", 0.375, 0.875, 0.2964], ["Si", 0.625, 0.125, 0.2964], ["Si", 0.875, 0.375, 0.2964], ["Si", 0.625, 0.625, 0.2964], ["Si", 0.875, 0.875, 0.2964], ["Si", 0.0, 0.0, 0.254], ["Si", 0.25, 0.25, 0.254], ["Si", 0.0, 0.5, 0.254], ["Si", 0.25, 0.75, 0.254], ["Si", 0.5, 0.0, 0.254], ["Si", 0.75, 0.25, 0.254], ["Si", 0.5, 0.5, 0.254], ["Si", 0.75, 0.75, 0.254], ["Si", 0.125, 0.375, 0.2117], ["Si", 0.375, 0.125, 0.2117], ["Si", 0.125, 0.875, 0.2117], ["Si", 0.375, 0.625, 0.2117], ["Si", 0.625, 0.375, 0.2117], ["Si", 0.875, 0.125, 0.2117], ["Si", 0.625, 0.875, 0.2117], ["Si", 0.875, 0.625, 0.2117], ["Si", 0.0, 0.25, 0.1694], ["Si", 0.25, 0.0, 0.1694], ["Si", 0.0, 0.75, 0.1694], ["Si", 0.25, 0.5, 0.1694], ["Si", 0.5, 0.25, 0.1694], ["Si", 0.75, 0.0, 0.1694], ["Si", 0.5, 0.75, 0.1694], ["Si", 0.75, 0.5, 0.1694], ["Si", 0.125, 0.125, 0.127], ["Si", 0.375, 0.375, 0.127], ["Si", 0.125, 0.625, 0.127], ["Si", 0.375, 0.875, 0.127], ["Si", 0.625, 0.125, 0.127], ["Si", 0.875, 0.375, 0.127], ["Si", 0.625, 0.625, 0.127], ["Si", 0.875, 0.875, 0.127], ["Si", 0.9996, 0.0062, 0.0841], ["Si", 0.2495, 0.2472, 0.0834], ["Si", 0.0045, 0.4955, 0.0824], ["Si", 0.2479, 0.7497, 0.0869], ["Si", 0.5089, 0.9956, 0.0858], ["Si", 0.7517, 0.2524, 0.0837], ["Si", 0.5021, 0.5034, 0.0852], ["Si", 0.7557, 0.7443, 0.0826], ["Si", 0.123, 0.3662, 0.0379], ["Si", 0.3938, 0.1287, 0.0452], ["Si", 0.1358, 0.8823, 0.0453], ["Si", 0.3674, 0.624, 0.0454], ["Si", 0.6406, 0.394, 0.0425], ["Si", 0.8758, 0.1312, 0.0396], ["Si", 0.6296, 0.8726, 0.0414], ["Si", 0.891, 0.6262, 0.0379], ["Si", 0.9745, 0.2685, 0.9911], ["Si", 0.292, 0.9799, 0.0072], ["Si", 0.0041, 0.7784, 0.9999], ["Si", 0.2763, 0.4741, 0.0012], ["Si", 0.5008, 0.2788, 0.006], ["Si", 0.7798, 0.9758, 0.9999], ["Si", 0.4781, 0.7617, 0.0052], ["Si", 0.7815, 0.4929, 0.9925], ["O", 0.5341, 0.4547, 0.801], ["Ta", 0.2113, 0.9847, 0.9102], ["O", 0.1006, 0.1893, 0.5549], ["O", 0.5281, 0.6766, 0.9688], ["O", 0.8353, 0.7905, 0.8055], ["O", 0.8562, 0.8441, 0.8905], ["Ta", 0.419, 0.8854, 0.7004], ["O", 0.1819, 0.2087, 0.6754], ["Ta", 0.2432, 0.365, 0.6657], ["O", 0.8469, 0.829, 0.542], ["O", 0.8763, 0.0973, 0.6232], ["Ta", 0.8422, 0.6213, 0.7904], ["O", 0.3981, 0.05, 0.6835], ["Al", 0.5611, 0.8701, 0.4896], ["O", 0.4585, 0.7681, 0.518], ["O", 0.0065, 0.5013, 0.8191], ["O", 0.2928, 0.8421, 0.8975], ["Al", 0.992, 0.8856, 0.5226], ["Al", 0.7493, 0.9588, 0.5552], ["Al", 0.1738, 0.3016, 0.5228], ["O", 0.0639, 0.978, 0.6626], ["Ta", 0.8126, 0.0922, 0.7321], ["Al", 0.8539, 0.7131, 0.5835], ["O", 0.6987, 0.6744, 0.596], ["O", 0.6641, 0.0576, 0.7588], ["O", 0.0877, 0.7475, 0.5204], ["O", 0.2683, 0.8017, 0.454], ["O", 0.701, 0.629, 0.7602], ["O", 0.3837, 0.8714, 0.9899], ["O", 0.7382, 0.2494, 0.816], ["O", 0.0939, 0.3846, 0.8947], ["Ta", 0.2211, 0.0381, 0.6652], ["O", 0.3873, 0.3734, 0.9972], ["O", 0.3628, 0.3799, 0.4369], ["O", 0.5042, 0.5457, 0.4694], ["O", 0.6853, 0.9969, 0.8458], ["O", 0.564, 0.216, 0.8777], ["O", 0.2396, 0.0427, 0.964], ["O", 0.255, 0.8682, 0.6917], ["Ta", 0.4643, 0.3441, 0.5716], ["Al", 0.0036, 0.7596, 0.9015], ["Ta", 0.2726, 0.7863, 0.5102], ["Al", 0.9117, 0.9552, 0.6487], ["O", 0.6056, 0.1192, 0.4313], ["O", 0.4347, 0.9444, 0.7589], ["O", 0.7743, 0.6167, 0.8501], ["O", 0.2595, 0.5195, 0.868], ["Al", 0.0851, 0.5379, 0.8678], ["O", 0.5377, 0.4776, 0.9037], ["O", 0.9667, 0.5424, 0.4753], ["Al", 0.4514, 0.5989, 0.5163], ["Al", 0.3189, 0.0143, 0.7954], ["O", 0.9124, 0.3117, 0.6004], ["O", 0.6641, 0.7695, 0.466], ["Ta", 0.0896, 0.479, 0.7583], ["O", 0.3612, 0.2935, 0.9076], ["O", 0.0071, 0.2099, 0.946], ["O", 0.1472, 0.423, 0.6206], ["O", 0.6174, 0.738, 0.8915], ["Ta", 0.3719, 0.4788, 0.8192], ["O", 0.0018, 0.2379, 0.8365], ["O", 0.2497, 0.5098, 0.7787], ["O", 0.8593, 0.8666, 0.4327], ["Al", 0.4011, 0.1935, 0.8601], ["O", 0.014, 0.9728, 0.4777], ["O", 0.2406, 0.5029, 0.9539], ["Al", 0.577, 0.9972, 0.7996], ["Al", 0.0395, 0.5835, 0.5211], ["O", 0.2878, 0.6157, 0.5228], ["O", 0.0885, 0.4326, 0.5377], ["O", 0.5806, 0.237, 0.5495], ["O", 0.1541, 0.4657, 0.7026], ["Al", 0.2479, 0.4078, 0.9102], ["O", 0.2953, 0.86, 0.8114], ["O", 0.0211, 0.9814, 0.5668], ["Al", 0.8138, 0.2418, 0.6421], ["O", 0.9404, 0.0863, 0.769], ["O", 0.659, 0.298, 0.6429], ["O", 0.2567, 0.0478, 0.6099], ["O", 0.816, 0.1075, 0.5445], ["O", 0.2523, 0.9426, 0.533], ["O", 0.8869, 0.8712, 0.9987], ["O", 0.8486, 0.1404, 0.8878], ["Al", 0.8846, 0.3481, 0.8237], ["O", 0.6917, 0.7603, 0.6893], ["O", 0.1988, 0.1024, 0.7808], ["O", 0.7394, 0.2485, 0.4757], ["Al", 0.6061, 0.6578, 0.7188], ["Ta", 0.5507, 0.3655, 0.6847], ["Al", 0.4347, 0.7827, 0.7892], ["Al", 0.9732, 0.2664, 0.8938], ["O", 0.8278, 0.9664, 0.6949], ["O", 0.4088, 0.3514, 0.6285], ["O", 0.5776, 0.5308, 0.6861], ["O", 0.8768, 0.3817, 0.9804], ["O", 0.1853, 0.2535, 0.4718], ["O", 0.3826, 0.3606, 0.7035], ["O", 0.3239, 0.3081, 0.5437], ["Ta", 0.6615, 0.7981, 0.634], ["Al", 0.6585, 0.3634, 0.7852], ["O", 0.8028, 0.4408, 0.7875], ["O", 0.1144, 0.7116, 0.8616], ["O", 0.5678, 0.2532, 0.9623], ["O", 0.4591, 0.9483, 0.4583], ["O", 0.7681, 0.0104, 0.9515], ["Ta", 0.7168, 0.8093, 0.8513], ["Al", 0.0622, 0.1741, 0.7897], ["O", 0.0414, 0.9633, 0.9035], ["O", 0.8391, 0.2261, 0.6961], ["O", 0.0422, 0.3188, 0.7623], ["O", 0.3919, 0.6648, 0.8263], ["Al", 0.2695, 0.751, 0.8521], ["Al", 0.6828, 0.1588, 0.516], ["Al", 0.8246, 0.5295, 0.8949], ["O", 0.4913, 0.8205, 0.6505], ["O", 0.5781, 0.8318, 0.8099], ["Al", 0.0172, 0.4333, 0.5884], ["O", 0.6209, 0.3165, 0.734], ["O", 0.6395, 0.9917, 0.516], ["O", 0.9652, 0.599, 0.902], ["Al", 0.5196, 0.3244, 0.9168], ["O", 0.6739, 0.9434, 0.6026], ["O", 0.741, 0.5489, 0.9441], ["Al", 0.8778, 0.9991, 0.912], ["Al", 0.7081, 0.1556, 0.8602], ["O", 0.8659, 0.8127, 0.627], ["O", 0.8527, 0.3796, 0.8784], ["O", 0.0565, 0.7675, 0.9533], ["Al", 0.5887, 0.6128, 0.9251], ["O", 0.4666, 0.7286, 0.736], ["Al", 0.9458, 0.1478, 0.5752], ["O", 0.4495, 0.0817, 0.8206], ["O", 0.2695, 0.0948, 0.8724], ["O", 0.9532, 0.587, 0.5716], ["Al", 0.1704, 0.0424, 0.5645], ["O", 0.9729, 0.6068, 0.7489], ["O", 0.5035, 0.5015, 0.5561], ["O", 0.3461, 0.314, 0.828], ["O", 0.1267, 0.6321, 0.4281]]}, "structure_after_r2scan": {"lattice_angstrom": [[10.88, 0.0, 0.0], [0.0, 10.88, 0.0], [0.0, 0.0, 32.119]], "sites_fractional": [["Si", 0.9773, 0.9675, 0.428], ["Si", 0.2586, 0.2795, 0.4245], ["Si", 0.023, 0.5418, 0.428], ["Si", 0.2314, 0.7375, 0.4067], ["Si", 0.5108, 0.0164, 0.4201], ["Si", 0.7242, 0.2188, 0.4256], ["Si", 0.4718, 0.4815, 0.4234], ["Si", 0.7512, 0.7778, 0.4227], ["Si", 0.1148, 0.3836, 0.3841], ["Si", 0.3632, 0.129, 0.3838], ["Si", 0.1116, 0.883, 0.3767], ["Si", 0.3815, 0.6211, 0.3763], ["Si", 0.6234, 0.3729, 0.3853], ["Si", 0.8774, 0.1222, 0.3856], ["Si", 0.6218, 0.8826, 0.3771], ["Si", 0.8642, 0.6262, 0.3859], ["Si", 0.9985, 0.2499, 0.341], ["Si", 0.2488, 0.0031, 0.3384], ["Si", 0.9903, 0.7451, 0.3386], ["Si", 0.2457, 0.4968, 0.338], ["Si", 0.4978, 0.2489, 0.3404], ["Si", 0.7553, 0.0041, 0.3382], ["Si", 0.5027, 0.7513, 0.3367], ["Si", 0.7482, 0.4973, 0.3411], ["Si", 0.125, 0.125, 0.2964], ["Si", 0.375, 0.375, 0.2964], ["Si", 0.125, 0.625, 0.2964], ["Si", 0.375, 0.875, 0.2964], ["Si", 0.625, 0.125, 0.2964], ["Si", 0.875, 0.375, 0.2964], ["Si", 0.625, 0.625, 0.2964], ["Si", 0.875, 0.875, 0.2964], ["Si", 0.0, 0.0, 0.254], ["Si", 0.25, 0.25, 0.254], ["Si", 0.0, 0.5, 0.254], ["Si", 0.25, 0.75, 0.254], ["Si", 0.5, 0.0, 0.254], ["Si", 0.75, 0.25, 0.254], ["Si", 0.5, 0.5, 0.254], ["Si", 0.75, 0.75, 0.254], ["Si", 0.125, 0.375, 0.2117], ["Si", 0.375, 0.125, 0.2117], ["Si", 0.125, 0.875, 0.2117], ["Si", 0.375, 0.625, 0.2117], ["Si", 0.625, 0.375, 0.2117], ["Si", 0.875, 0.125, 0.2117], ["Si", 0.625, 0.875, 0.2117], ["Si", 0.875, 0.625, 0.2117], ["Si", 0.0, 0.25, 0.1694], ["Si", 0.25, 0.0, 0.1694], ["Si", 0.0, 0.75, 0.1694], ["Si", 0.25, 0.5, 0.1694], ["Si", 0.5, 0.25, 0.1694], ["Si", 0.75, 0.0, 0.1694], ["Si", 0.5, 0.75, 0.1694], ["Si", 0.75, 0.5, 0.1694], ["Si", 0.125, 0.125, 0.127], ["Si", 0.375, 0.375, 0.127], ["Si", 0.125, 0.625, 0.127], ["Si", 0.375, 0.875, 0.127], ["Si", 0.625, 0.125, 0.127], ["Si", 0.875, 0.375, 0.127], ["Si", 0.625, 0.625, 0.127], ["Si", 0.875, 0.875, 0.127], ["Si", 0.9997, 0.0043, 0.0838], ["Si", 0.2488, 0.2463, 0.0839], ["Si", 0.0034, 0.4945, 0.0822], ["Si", 0.2485, 0.748, 0.0868], ["Si", 0.5087, 0.9944, 0.0854], ["Si", 0.7522, 0.2508, 0.084], ["Si", 0.501, 0.5032, 0.0854], ["Si", 0.7555, 0.7441, 0.0828], ["Si", 0.1207, 0.3618, 0.0379], ["Si", 0.3886, 0.1252, 0.0451], ["Si", 0.1334, 0.878, 0.0447], ["Si", 0.3643, 0.6196, 0.0447], ["Si", 0.6374, 0.3901, 0.0433], ["Si", 0.871, 0.1253, 0.0391], ["Si", 0.6283, 0.8681, 0.0408], ["Si", 0.8868, 0.6242, 0.0375], ["Si", 0.9702, 0.2622, 0.9923], ["Si", 0.2901, 0.974, 0.0069], ["Si", 0.0015, 0.7744, 0.9996], ["Si", 0.2732, 0.468, 0.0011], ["Si", 0.4974, 0.2745, 0.0075], ["Si", 0.7756, 0.9701, 0.9987], ["Si", 0.4764, 0.7561, 0.0054], ["Si", 0.7775, 0.4849, 0.994], ["O", 0.5231, 0.4226, 0.8011], ["Ta", 0.2049, 0.9604, 0.9107], ["O", 0.1212, 0.1881, 0.5529], ["O", 0.5227, 0.6719, 0.9678], ["O", 0.8254, 0.7596, 0.8031], ["O", 0.8495, 0.8277, 0.8892], ["Ta", 0.4523, 0.8857, 0.7015], ["O", 0.2062, 0.2094, 0.6765], ["Ta", 0.2388, 0.3762, 0.6701], ["O", 0.8769, 0.8265, 0.544], ["O", 0.9247, 0.1026, 0.6246], ["Ta", 0.8327, 0.5898, 0.79], ["O", 0.4177, 0.0563, 0.691], ["Al", 0.5802, 0.8595, 0.4914], ["O", 0.4683, 0.7571, 0.5177], ["O", 0.0108, 0.5037, 0.8178], ["O", 0.29, 0.8185, 0.8992], ["Al", 0.0133, 0.8914, 0.5213], ["Al", 0.7744, 0.9514, 0.5575], ["Al", 0.199, 0.292, 0.5197], ["O", 0.0966, 0.982, 0.6747], ["Ta", 0.8159, 0.0601, 0.7287], ["Al", 0.9044, 0.7123, 0.5847], ["O", 0.7597, 0.6777, 0.6079], ["O", 0.6648, 0.0232, 0.7544], ["O", 0.1158, 0.7629, 0.518], ["O", 0.2829, 0.8117, 0.4488], ["O", 0.6828, 0.5803, 0.7635], ["O", 0.3839, 0.8675, 0.9896], ["O", 0.708, 0.2181, 0.8168], ["O", 0.0878, 0.3719, 0.8928], ["Ta", 0.254, 0.0407, 0.6658], ["O", 0.3879, 0.3714, 0.9946], ["O", 0.3678, 0.3786, 0.4359], ["O", 0.5072, 0.5444, 0.4671], ["O", 0.6771, 0.9738, 0.8459], ["O", 0.5489, 0.1947, 0.8815], ["O", 0.2344, 0.0291, 0.9624], ["O", 0.3025, 0.8589, 0.6783], ["Ta", 0.4885, 0.3259, 0.5662], ["Al", 0.9975, 0.7448, 0.9019], ["Ta", 0.2926, 0.8019, 0.5048], ["Al", 0.9631, 0.9596, 0.6473], ["O", 0.613, 0.1185, 0.4363], ["O", 0.432, 0.9274, 0.7621], ["O", 0.7665, 0.5937, 0.8507], ["O", 0.2547, 0.5095, 0.8684], ["Al", 0.0791, 0.5275, 0.8684], ["O", 0.5234, 0.4606, 0.9048], ["O", 0.0053, 0.5413, 0.4781], ["Al", 0.4478, 0.5898, 0.5138], ["Al", 0.3147, 0.994, 0.7998], ["O", 0.95, 0.3149, 0.6007], ["O", 0.6779, 0.7589, 0.4663], ["Ta", 0.0793, 0.4597, 0.7621], ["O", 0.3478, 0.276, 0.9087], ["O", 0.0001, 0.2019, 0.9466], ["O", 0.1843, 0.4311, 0.6189], ["O", 0.6096, 0.7158, 0.8905], ["Ta", 0.3648, 0.4573, 0.8195], ["O", 0.9891, 0.2174, 0.8362], ["O", 0.2471, 0.4872, 0.7774], ["O", 0.8661, 0.8686, 0.4344], ["Al", 0.3906, 0.1756, 0.8616], ["O", 0.0252, 0.9794, 0.4763], ["O", 0.2319, 0.493, 0.9536], ["Al", 0.5732, 0.9779, 0.7988], ["Al", 0.105, 0.5863, 0.519], ["O", 0.2828, 0.6184, 0.5159], ["O", 0.1302, 0.4279, 0.5366], ["O", 0.6116, 0.2316, 0.5433], ["O", 0.1326, 0.4619, 0.7038], ["Al", 0.2401, 0.3955, 0.9109], ["O", 0.2952, 0.8373, 0.8133], ["O", 0.0509, 0.9807, 0.5667], ["Al", 0.8555, 0.2436, 0.6429], ["O", 0.9355, 0.0642, 0.7681], ["O", 0.7115, 0.3137, 0.6438], ["O", 0.2771, 0.05, 0.6099], ["O", 0.8404, 0.1008, 0.5454], ["O", 0.2806, 0.9553, 0.5292], ["O", 0.8896, 0.8725, 0.9937], ["O", 0.8365, 0.125, 0.8867], ["Al", 0.8496, 0.2978, 0.828], ["O", 0.7399, 0.7269, 0.6992], ["O", 0.1922, 0.0767, 0.7838], ["O", 0.7726, 0.2365, 0.4732], ["Al", 0.6192, 0.6417, 0.7188], ["Ta", 0.5738, 0.365, 0.6759], ["Al", 0.4329, 0.7632, 0.7884], ["Al", 0.9686, 0.2537, 0.895], ["O", 0.8407, 0.9432, 0.6856], ["O", 0.4755, 0.3107, 0.624], ["O", 0.5992, 0.5291, 0.6802], ["O", 0.874, 0.3762, 0.9802], ["O", 0.1989, 0.2433, 0.4691], ["O", 0.3939, 0.3995, 0.6912], ["O", 0.3461, 0.2719, 0.5422], ["Ta", 0.7442, 0.804, 0.6469], ["Al", 0.6487, 0.3418, 0.7815], ["O", 0.8014, 0.4032, 0.7905], ["O", 0.1099, 0.6981, 0.8627], ["O", 0.5627, 0.2398, 0.964], ["O", 0.4751, 0.9437, 0.4628], ["O", 0.7554, 0.999, 0.9497], ["Ta", 0.7111, 0.7836, 0.8509], ["Al", 0.0576, 0.1534, 0.7904], ["O", 0.0336, 0.9501, 0.9027], ["O", 0.8495, 0.1978, 0.6972], ["O", 0.0505, 0.2958, 0.7622], ["O", 0.3907, 0.6424, 0.8247], ["Al", 0.2693, 0.7259, 0.854], ["Al", 0.7126, 0.145, 0.5124], ["Al", 0.8172, 0.5112, 0.8962], ["O", 0.568, 0.8439, 0.6617], ["O", 0.5766, 0.8112, 0.8093], ["Al", 0.054, 0.4356, 0.5855], ["O", 0.616, 0.3056, 0.729], ["O", 0.6645, 0.9782, 0.518], ["O", 0.957, 0.584, 0.9021], ["Al", 0.5057, 0.3078, 0.9195], ["O", 0.7229, 0.9375, 0.6076], ["O", 0.7319, 0.5343, 0.9445], ["Al", 0.8693, 0.9835, 0.9115], ["Al", 0.6872, 0.1281, 0.8637], ["O", 0.9346, 0.8115, 0.6283], ["O", 0.8436, 0.3606, 0.8793], ["O", 0.0554, 0.7565, 0.9528], ["Al", 0.5787, 0.5951, 0.9263], ["O", 0.4811, 0.7205, 0.7346], ["Al", 0.9731, 0.1473, 0.5735], ["O", 0.4489, 0.0678, 0.8209], ["O", 0.2672, 0.066, 0.8714], ["O", 0.0063, 0.5916, 0.571], ["Al", 0.1982, 0.0467, 0.5629], ["O", 0.9503, 0.572, 0.7461], ["O", 0.4979, 0.4914, 0.553], ["O", 0.329, 0.2946, 0.8297], ["O", 0.141, 0.6353, 0.4263]]}, "definitions": "The barrier for holes is the channel's valence edge less the insulator's, and that for electrons is the insulator's conduction edge less the channel's. By our own rule, the glass's valence edge passes over one filled level for every 20 anions, which in oxides usually puts it 0.2 to 0.7 eV under the highest, and with nitrogen can put it further. Its conduction edge passes over up to as many empty levels that are spread over fewer than ten atoms.", "run_times": ["r²SCAN and HSE06 on the channel's crystal in our DFT code (8 atoms): 26 s on 16 vCPUs (Intel Xeon).", "melt, quench and vibrations of the glass with PET-MAD, 6 runs (112 atoms): 2,034 to 2,178 s each on 4 vCPUs (AMD EPYC).", "r²SCAN relaxation of the glass in our DFT code, 6 runs (112 atoms): 104 to 454 s each on 16 vCPUs (AMD EPYC, Intel Xeon).", "levels of the glass in our DFT code, once with HSE06 and twice with dielectric-dependent PBE0, 6 runs (112 atoms): 170 to 621 s each on 16 vCPUs (AMD EPYC, Intel Xeon).", "melt and quench of the insulator on the channel with PET-MAD, 10 runs (227 atoms): 922 to 2,918 s each on 16 vCPUs (AMD EPYC).", "r²SCAN relaxation of the stack in our DFT code, 10 runs (227 atoms): 101 to 297 s each on 16 vCPUs (AMD EPYC, Intel Xeon)."]}